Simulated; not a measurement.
{"title": "AlCH₃(g) → AlCH₃*, on GaN(10-10)", "sort": "adsorption of a growth species", "process": "epitaxy on GaN from the vapour, or its doping, pretreatment or contamination", "equation": "AlCH₃(g) → AlCH₃*", "surface": "GaN(10-10): the unreconstructed m-plane. It is clean. In the equation, * marks a group on the surface.", "molecules": ["monomethylaluminium"], "series": [{"series": "adsorption of a growth species, as the reaction changes (crystal: GaN; face: (10-10); cover: none)", "what_changes": "the reaction", "here": "AlCH₃(g) → AlCH₃*"}, {"series": "adsorption of a growth species, as the face changes (reaction: AlCH₃(g) → AlCH₃*; crystal: GaN; cover: none)", "what_changes": "the face", "here": "(10-10)"}, {"series": "adsorption of a growth species, as the crystal changes (reaction: AlCH₃(g) → AlCH₃*; face: (10-10); cover: none)", "what_changes": "the crystal", "here": "GaN"}], "method": {"slab": "The slab has 6 atomic layers, and was built at the bulk's r²SCAN+rVV10 lattice constants. Its lowest two layers are held, as is the underside's ending of H. The top's reconstruction and cover were chosen, and weren't tested against others. For this record DFT relaxed all but the 48 held atoms of the slab's 112 (Ga₄₈N₄₈H₁₆), in a periodic cell of 12.71 by 10.35 Å at 90° (1.32 nm²) that is 25 Å high.", "dft": "Plane-wave PAW DFT in our DFT code, with a cutoff of 510 eV (around which the plane waves fade out), a 2×2 mesh of k-points shifted from Γ by 0.5 and 0.5 of a step, Gaussian smearing of 0.02 eV and a dipole correction. Each gas is one molecule in a box, at the same cutoff. Structures were converged on r²SCAN+rVV10's own forces, to 0.03 eV/Å unless a doubt says otherwise, by our optimiser, in which a learned potential only chooses the next point. Each energy is then a single point with a search for lower electronic states, magnetic ones included. The values in HSE06-D3(BJ), rev-vdW-DF2, RPBE and ωB97M-V are such single points on r²SCAN+rVV10's structures, and not those methods' own minima or saddles. RPBE has no dispersion term, so can put a state that dispersion binds, as it does a large adsorbed molecule, far too high.", "search": "Where a state's sites or forms were searched, that was done with the potential PET-MAD (PET-MAD-S 1.6, learned from r²SCAN without spin), with D3(BJ) added. DFT relaxed the lowest few, and its lowest is given, passing over any that were seen to have split or swapped atoms. A lower form may exist."}, "known_errors": ["This sort of step hasn't been checked against measurements. Where 17 of our saddles' energies from the gas were set against experiments, mostly for small molecules on silicon and metals, r²SCAN+rVV10 was off by 0.38 eV on average (70% of their mean size), and too low in 16. On the same structures the error was 0.30 eV (55%) in rev-vdW-DF2, 0.28 eV (51%) in RPBE.", "On our structures, mostly of non-metals, VASP's single points repeated 133 of r²SCAN+rVV10's barriers to 0.008 eV on average (1% of their mean size), and 159 reaction energies to 0.012 eV (1%). A finer k-mesh moved such values by under 0.01 eV on average (under 1%), and by 0.17 eV at most.", "Energies are electronic ones, extrapolated to no smearing, with no zero-point, thermal or entropy terms and no spin–orbit coupling. They hold for this slab and coverage, and the slab's size wasn't varied for this case."], "values": [{"quantity": "adsorption energy", "definition": "The energy with the molecule in the lowest place that was found, less that of the surface and the molecule apart, so it's negative where it binds. No path from the gas was calculated.", "eV": {"r²SCAN+rVV10": -3.38, "HSE06-D3(BJ)": -3.37, "rev-vdW-DF2": -3.06, "RPBE": -2.64, "ωB97M-V": -3.12}, "agreement": "The slab's 4 methods with dispersion agree on the sign, and span 0.32 eV, or 9% of r²SCAN+rVV10's value. RPBE, without dispersion, has the same sign as r²SCAN+rVV10."}], "states": {"about": "All of these are r²SCAN+rVV10's, unless a key names another method. An atom's number is its place in the cell, and a bonded neighbour is any atom within about 1.3 times the sum of the covalent radii, which at a saddle can be a mere contact. A slab's gap and edges are those of the whole thin slab at its k-points, surface states and underside included, so they aren't the material's own. Those points omit Γ, so they can overstate even the slab's gap, and serve only to compare states. Where a molecule has no bound empty level, its LUMO is a state of its box. The dipole is the whole cell's, and is positive where its positive end is on top.", "each": [{"state": "the surface", "formula": "Ga₄₈N₄₈H₁₆", "forms_relaxed_by_dft": 1, "gap_eV": {"r²SCAN+rVV10": 2.66, "HSE06-D3(BJ)": 3.49}, "band_edges_from_the_vacuum_eV": {"r²SCAN+rVV10": {"highest_filled": -5.93, "lowest_empty": -3.26}, "HSE06-D3(BJ)": {"highest_filled": -6.32, "lowest_empty": -2.83}}, "dipole_e_Å": 0.14}, {"state": "AlCH₃ in the gas", "formula": "AlCH₃", "bonded_neighbours_Å": {"Al1": "C2 1.98", "C2": "H4 1.10, H3 1.10, H5 1.10, Al1 1.98"}, "bader_charges_e": {"Al1": 0.81, "C2": -0.78}, "homo_lumo_gap_eV": {"r²SCAN+rVV10": 2.89, "HSE06-D3(BJ)": 3.46}}, {"state": "AlCH₃ on the surface", "formula": "AlGa₄₈CH₁₉N₄₈", "forms_relaxed_by_dft": 4, "bonded_neighbours_Å": {"Al113": "N6 1.87, C114 1.95, Ga10 2.54", "C114": "H115 1.09, H116 1.09, H117 1.09, Al113 1.95"}, "bader_charges_e": {"Al113": 2.02, "C114": -0.77}, "gap_eV": {"r²SCAN+rVV10": 1.97, "HSE06-D3(BJ)": 2.74}, "band_edges_from_the_vacuum_eV": {"r²SCAN+rVV10": {"highest_filled": -5.02, "lowest_empty": -3.05}, "HSE06-D3(BJ)": {"highest_filled": -5.4, "lowest_empty": -2.66}}, "dipole_e_Å": 0.3, "positions_Å": "N6 4.77 4.53 13.96; Ga10 4.76 7.76 14.12; Al113 4.78 5.62 15.48; C114 4.80 4.78 17.24; H115 4.89 3.69 17.19; H116 5.64 5.15 17.84; H117 3.89 5.02 17.80"}]}, "run_times": ["relaxations with the learned potential PET-MAD and D3(BJ) (117 atoms): 82 s on 8 vCPUs (Intel Xeon).", "r²SCAN+rVV10 relaxation in our DFT code, with the learned potential PET-MAD choosing the steps, 6 runs (112 to 117 atoms): 108 to 912 s each on 16 vCPUs (AMD EPYC, AMD EPYC 9755, Intel Xeon).", "r²SCAN+rVV10 single point in our DFT code, with a search for lower electronic states, 6 runs (112 to 117 atoms): 112 to 1,646 s each on 16 vCPUs (AMD EPYC, AMD EPYC 9755, Intel Xeon).", "rev-vdW-DF2 single point in our DFT code, with a search for lower electronic states, 2 runs (112 to 117 atoms): 105 to 145 s each on 16 vCPUs (Intel Xeon).", "RPBE single point in our DFT code, with a search for lower electronic states, 2 runs (112 to 117 atoms): 96 to 122 s each on 16 vCPUs (AMD EPYC, Intel Xeon).", "HSE06-D3(BJ) single point in our DFT code, with a search for lower electronic states (112 atoms): 25 s on one H200.", "ωB97M-V single point in our DFT code, with a search for lower electronic states (112 atoms): 61 s on one H200.", "r²SCAN+rVV10 relaxation of a molecule in our DFT code, with the learned potential PET-MAD choosing the steps (5 atoms): 15 s on 8 vCPUs (AMD EPYC).", "r²SCAN+rVV10 single point of a molecule in our DFT code, with a search for lower electronic states (5 atoms): 24 s on 8 vCPUs (AMD EPYC).", "rev-vdW-DF2 single point of a molecule in our DFT code, with a search for lower electronic states (5 atoms): 20 s on 8 vCPUs (Intel Xeon).", "RPBE single point of a molecule in our DFT code, with a search for lower electronic states (5 atoms): 14 s on 8 vCPUs (Intel Xeon).", "HSE06-D3(BJ) single point of a molecule in our DFT code, with a search for lower electronic states (5 atoms): 15 s on 8 vCPUs (Intel Xeon).", "ωB97M-V single point of a molecule in our DFT code, with a search for lower electronic states (5 atoms): 54 s on 8 vCPUs (Intel Xeon).", "HSE06-D3(BJ) single point in our DFT code, with a search for lower electronic states (117 atoms): 2,290 s on 16 vCPUs (Intel Xeon).", "ωB97M-V single point in our DFT code, with a search for lower electronic states (117 atoms): 7,945 s on 16 vCPUs (Intel Xeon)."]}